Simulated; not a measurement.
{"material": "amorphous Si₈₄Al₁₆ oxynitride with 62% N", "family": "silicate glasses and oxynitrides", "design": {"base": "Si", "second": "Al", "second_percent": 16, "third": null, "third_percent": 0, "fourth": null, "fourth_percent": 0, "nitrogen": 62}, "nominal_atomic_percent": {"Al": 6.49, "N": 36.85, "O": 22.59, "Si": 34.07}, "method": "One cell of this glass, which learned potentials quenched from the melt and DFT then relaxed. One cell's values scatter about the glass's. Springs kept the hot anions from pairing. So fast a quench leaves more disorder than a real glass has, and the composition may really crystallise or unmix. VASP then calculated the cells in r²SCAN+rVV10 at one k-point, without spin. A cell counts as relaxed if no force is over 0.15 eV/Å. A learned potential proposes how the ions follow a strain or a field, and directions in which it slides are pinned. That can leave one cell's modulus a fifth too high. The moduli are Voigt's averages, an upper bound. Neighbours are counted within 1.32 times the cation's usual distance to its three nearest anions, and their means are over the cations. The mean bond length averages each kind of bond's median. The formation energy is from the elements' crystals and molecules, whose runs had their own cutoff and k-meshes, with no correction. The electrons' responses are plain r²SCAN's. The spectrum is of independent electrons on a finer mesh, with the empty bands raised by HSE06's shift. Tauc's line is fitted where α is 30,000 to 200,000 per cm, and no gap is given where it ends well below the cells' lowest transitions. The index is at 633 nm, from ε∞ in a finite field, with that spectrum's dispersion.", "check_against_measurements": {"summary": "Against measurements on dense films and bulk glasses of oxides and oxynitrides, this method's mean error, and its root-mean-square error in a change, were: density 1% low and 5% (45 cases); Young's modulus 18% low and 21% (29 cases); index 1% high and 3% (34 cases); dielectric constant κ 3% low and 37% (76 cases); Tauc gap 13% low and 23% (31 cases, and 1 with no value). Over amorphous materials of all sorts, they were 1% high and 2% for 50 bond lengths, and 1% high and 13% for 53 coordination numbers. No formation energy or thermal conductivity was compared.", "properties": {"density": {"bar": "met", "least_change_taken_as_resolved": "12%"}, "Young's modulus": {"bar": "missed, with an error in a change of 21% (23% among films), against a bar of 11% and 64% for predicting no change", "least_change_taken_as_resolved": "26%"}, "refractive index": {"bar": "missed, with an error in a change of 4.1% among films, against a bar of 3.5% and 19% for predicting no change", "least_change_taken_as_resolved": "7%"}, "dielectric constant κ": {"bar": "missed, with an error in a change of 37% (45% among films), against a bar of 15% and 90% for predicting no change", "least_change_taken_as_resolved": "57%"}, "Tauc gap": {"bar": "missed, with an error in a change of 23%, against a bar of 9% and 39% for predicting no change", "least_change_taken_as_resolved": "26%"}, "mean bond length": {"bar": "missed, with an error in a change of 2.7% among films, against a bar of 2% and 22% for predicting no change", "least_change_taken_as_resolved": "4%"}, "mean coordination number": {"bar": "missed, with an error in a change of 13% (15% among films), against a bar of 10% and 69% for predicting no change", "least_change_taken_as_resolved": "17%"}}}, "atoms_in_the_cell": {"Al": 7, "N": 37, "O": 23, "Si": 34}, "density_g_per_cm3": 2.764, "youngs_modulus_gpa": 171.343, "mean_coordination": 3.976, "mean_bond_length_angstrom": 1.721, "formation_energy_ev_per_atom": -1.728, "static_dielectric_constant": 6.818, "refractive_index": 1.824, "tauc_gap_ev": 5.28, "bulk_modulus_gpa": 117.292, "shear_modulus_gpa": 68.181, "electronic_dielectric_constant": 3.253, "hse06_gap_between_levels_at_gamma_ev": 4.74, "failures": [], "structure_from_the_learned_potential": {"cubic_cell_side_angstrom": 10.702, "positions_angstrom": {"Al": [[2.376, 8.695, 5.998], [3.4, 9.858, 1.279], [6.008, 9.859, 2.854], [3.542, 2.602, 0.93], [4.295, 7.073, 10.179], [7.311, 4.972, 5.406], [7.642, 0.68, 4.718]], "N": [[6.859, 3.855, 2.157], [6.665, 0.039, 1.348], [10.305, 1.983, 6.445], [4.461, 2.368, 2.784], [9.702, 10.301, 0.615], [0.954, 3.753, 9.563], [2.717, 4.905, 4.547], [8.087, 10.636, 9.106], [9.772, 10.108, 5.535], [4.344, 5.904, 6.089], [0.359, 6.232, 8.439], [7.693, 0.936, 6.54], [4.787, 7.627, 8.444], [1.582, 10.243, 6.42], [4.875, 5.93, 2.853], [0.272, 3.375, 3.905], [6.856, 6.18, 6.751], [2.054, 1.168, 3.457], [0.08, 10.538, 8.414], [8.216, 6.479, 9.12], [1.785, 7.015, 6.265], [9.495, 7.173, 6.584], [5.99, 6.319, 0.532], [8.835, 8.397, 4.154], [4.085, 8.158, 0.991], [1.648, 3.195, 1.438], [2.381, 4.458, 7.593], [10.614, 5.744, 0.281], [0.291, 4.988, 5.716], [8.529, 3.661, 5.882], [5.517, 5.15, 8.871], [4.547, 4.117, 0.696], [6.514, 8.131, 2.703], [8.664, 0.304, 3.142], [5.518, 10.253, 7.315], [3.552, 2.867, 9.572], [7.813, 8.801, 7.078]], "O": [[6.901, 2.038, 4.088], [3.064, 9.735, 8.651], [3.013, 5.75, 9.814], [8.39, 2.607, 8.528], [5.661, 4.179, 4.595], [2.035, 1.505, 8.003], [4.008, 8.957, 5.54], [5.397, 9.774, 9.855], [7.722, 5.95, 4.054], [9.882, 8.308, 9.659], [4.235, 0.891, 5.156], [1.769, 10.188, 0.821], [6.164, 1.624, 9.815], [7.68, 4.315, 10.46], [4.086, 0.741, 0.566], [8.903, 6.908, 1.967], [4.213, 10.282, 2.88], [0.349, 9.771, 3.024], [8.278, 1.859, 0.483], [0.527, 8.001, 1.309], [9.718, 3.601, 1.321], [0.574, 5.982, 2.997], [6.289, 10.156, 4.63]], "Si": [[2.688, 5.483, 6.22], [10.489, 6.644, 1.735], [10.212, 3.447, 5.482], [4.969, 10.247, 5.684], [9.912, 6.665, 9.633], [5.298, 7.342, 1.874], [4.673, 9.325, 8.47], [5.603, 4.953, 1.608], [8.025, 7.11, 7.508], [2.22, 2.959, 8.605], [3.687, 1.088, 3.614], [0.25, 6.386, 6.727], [0.411, 9.604, 1.404], [1.041, 4.931, 4.143], [7.925, 7.302, 3.24], [6.909, 5.624, 9.869], [7.261, 10.336, 7.544], [4.273, 4.339, 9.774], [1.608, 5.234, 8.946], [1.819, 10.607, 8.077], [8.127, 3.507, 1.072], [7.759, 1.557, 9.563], [4.405, 5.325, 4.412], [0.035, 0.307, 6.608], [0.417, 4.005, 0.475], [5.318, 6.264, 7.454], [1.287, 2.466, 2.92], [8.994, 8.605, 5.838], [9.641, 9.923, 9.566], [8.618, 2.298, 6.914], [5.919, 2.986, 3.362], [9.686, 9.855, 3.837], [8.349, 0.328, 1.471], [5.607, 0.4, 0.057]]}}, "structure_relaxed_by_dft": {"cubic_cell_side_angstrom": 10.685, "positions_angstrom": {"Al": [[2.364, 8.68, 5.961], [3.391, 9.849, 1.282], [6.002, 9.845, 2.854], [3.539, 2.592, 0.928], [4.272, 7.06, 10.174], [7.291, 4.968, 5.394], [7.631, 0.675, 4.719]], "N": [[6.855, 3.845, 2.17], [6.655, 0.054, 1.353], [10.284, 1.985, 6.435], [4.448, 2.376, 2.79], [9.69, 10.293, 0.619], [0.935, 3.733, 9.534], [2.71, 4.896, 4.531], [8.067, 10.623, 9.104], [9.753, 10.095, 5.529], [4.332, 5.899, 6.076], [0.357, 6.223, 8.418], [7.685, 0.934, 6.539], [4.775, 7.609, 8.443], [1.587, 10.227, 6.408], [4.867, 5.917, 2.845], [0.274, 3.354, 3.897], [6.842, 6.175, 6.734], [2.046, 1.141, 3.424], [0.081, 10.516, 8.398], [8.198, 6.471, 9.106], [1.774, 7.003, 6.246], [9.477, 7.166, 6.569], [5.974, 6.31, 0.524], [8.828, 8.383, 4.138], [4.075, 8.153, 0.995], [1.657, 3.19, 1.431], [2.37, 4.448, 7.58], [10.608, 5.731, 0.272], [0.281, 4.977, 5.7], [8.509, 3.661, 5.87], [5.511, 5.129, 8.847], [4.577, 4.081, 0.683], [6.504, 8.118, 2.697], [8.664, 0.327, 3.145], [5.496, 10.237, 7.305], [3.531, 2.851, 9.563], [7.797, 8.794, 7.07]], "O": [[6.887, 2.034, 4.104], [3.049, 9.702, 8.656], [3.008, 5.737, 9.808], [8.387, 2.611, 8.52], [5.657, 4.18, 4.601], [2.025, 1.496, 7.981], [4.002, 8.927, 5.514], [5.398, 9.769, 9.836], [7.713, 5.936, 4.04], [9.866, 8.302, 9.649], [4.219, 0.89, 5.158], [1.766, 10.172, 0.794], [6.153, 1.642, 9.802], [7.675, 4.31, 10.452], [4.078, 0.748, 0.571], [8.885, 6.895, 1.944], [4.215, 10.269, 2.876], [0.361, 9.753, 3.023], [8.269, 1.861, 0.485], [0.535, 7.988, 1.307], [9.714, 3.594, 1.322], [0.57, 5.97, 2.989], [6.282, 10.133, 4.63]], "Si": [[2.678, 5.474, 6.208], [10.475, 6.631, 1.722], [10.187, 3.439, 5.467], [4.957, 10.225, 5.676], [9.895, 6.66, 9.611], [5.285, 7.332, 1.868], [4.66, 9.308, 8.462], [5.605, 4.938, 1.603], [8.007, 7.105, 7.495], [2.212, 2.952, 8.582], [3.678, 1.087, 3.612], [0.244, 6.374, 6.707], [0.415, 9.593, 1.399], [1.035, 4.915, 4.131], [7.914, 7.29, 3.226], [6.897, 5.61, 9.848], [7.24, 10.323, 7.543], [4.281, 4.308, 9.752], [1.6, 5.226, 8.943], [1.814, 10.58, 8.067], [8.119, 3.503, 1.085], [7.749, 1.561, 9.552], [4.397, 5.32, 4.403], [0.042, 0.311, 6.593], [0.425, 3.993, 0.466], [5.308, 6.254, 7.444], [1.295, 2.458, 2.908], [8.97, 8.595, 5.825], [9.626, 9.919, 9.55], [8.598, 2.301, 6.905], [5.908, 2.977, 3.371], [9.676, 9.844, 3.831], [8.338, 0.328, 1.477], [5.599, 0.412, 0.057]]}}, "run_times": ["melt and quench on the learned potential PET-MAD-S 1.6 (with VASP's single points, to correct its pressure), 6 runs (96 to 101 atoms): 4,574 to 8,436 s each on 4 vCPUs (AMD EPYC).", "r²SCAN+rVV10 relaxation in VASP, 6 runs (96 to 101 atoms): 129 to 412 s each on 16 vCPUs (AMD EPYC).", "r²SCAN response to a field in VASP, 4 runs (96 to 101 atoms): 693 to 919 s each on 16 vCPUs (AMD EPYC, Intel Xeon).", "r²SCAN+rVV10 force constants in VASP, 4 runs (96 to 101 atoms): 460 to 746 s each on 16 vCPUs (AMD EPYC).", "r²SCAN+rVV10 elastic constants in VASP, 6 runs (96 to 101 atoms): 536 to 1,148 s each on 16 vCPUs (AMD EPYC, Intel Xeon).", "HSE06 levels in VASP, 4 runs (96 to 101 atoms): 107 to 269 s each on 16 vCPUs (AMD EPYC).", "r²SCAN optical spectrum in VASP, 4 runs (96 to 101 atoms): 313 to 929 s each on 16 vCPUs (AMD EPYC, Intel Xeon)."]}